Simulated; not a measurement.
{"series": "Rh(hfac)(CO)2* (hfac is hexafluoroacetylacetonate, C5HO2F6), on the clean faces of conductors", "what_changes": "the face", "about": "These values are gathered from the members' own records, and the series may have further members that aren't given here. A pair of members is compared in the methods that have both. The methods disagree on it if two put it in opposite orders, each by more than any stated margin, and it's otherwise too close to tell if one is within that margin. Signs are counted likewise. A percentage is null where the mean size is within the margin. Agreement between methods doesn't show that they're right.", "quantities": [{"quantity": "the energy of Rh(hfac)(CO)2(g) → Rh(hfac)(CO)2*, in eV", "methods_and_checks": ["Plane-wave PAW DFT. rev-vdW-DF2 made the structures and vibrations, from starts that learned potentials proposed, and r²SCAN+rVV10, optB88-vdW and RPBE are single points on those structures. optB88-vdW is close kin to rev-vdW-DF2, so their agreement shows little, and RPBE has no dispersion, so it binds large fragments too weakly. A star marks what is adsorbed. Each fragment is alone in its cell on a clean face, where a film that grows is crowded and rough. Energies are electronic, with no zero-point energy unless they say so. Against 9 binding energies of H, O and small molecules on Ru, Rh and Ir, derived from measurements, the mean absolute error was 0.33 eV (29% of the mean size) in rev-vdW-DF2, 0.49 (43%) in r²SCAN+rVV10, 0.33 (29%) in optB88-vdW and 0.29 (25%) in RPBE. In rev-vdW-DF2, all of them were too strong. RPBE's error is mostly that of NH₃ and two alkanes, which it binds too weakly or not at all. In rev-vdW-DF2, 7 differences between them of over 0.2 eV (0.61 on average) were 25% off, and 100% had the right sign. So rev-vdW-DF2 missed our pass mark (0.2 eV and 25%, with differences under 50% off and 85% right in sign). Trends between faces are barely tested. No measured case had a halogen, a precursor or a large ligand, or was on Mo or a compound. In all 26 whole reactions that were checked against tabulated enthalpies (of metal halides, carbonyls and RuO₄), all four methods put the way from the gaseous precursor to the film too far uphill, by a mean 1.6 to 1.9 eV a molecule (47% to 57% of the mean size). Their spread doesn't show this error, and how it's shared among the steps is unknown."], "members": [{"member": "Rh(100)", "rev-vdW-DF2": -4.26, "r²SCAN+rVV10": -5.2, "optB88-vdW": -4.24, "RPBE": -1.37}, {"member": "Rh(111)", "rev-vdW-DF2": -3.38, "r²SCAN+rVV10": -4.25, "optB88-vdW": -3.41, "RPBE": -0.41}, {"member": "Rh(211)", "rev-vdW-DF2": -4.04, "r²SCAN+rVV10": -4.8, "optB88-vdW": -4.08, "RPBE": -1.51}], "agreement": {"margin": 0.05, "all methods but RPBE": {"on_each_member's_sign": {"agree": 3, "disagree": 0}, "on_each_pair's_order": {"agree": 3, "disagree": 0}}, "all methods": {"on_each_member's_sign": {"agree": 3, "disagree": 0}, "on_each_pair's_order": {"agree": 2, "disagree": 1}}, "r²SCAN+rVV10 against rev-vdW-DF2": {"on_each_member's_sign": {"agree": 3, "disagree": 0}, "on_each_pair's_order": {"agree": 3, "disagree": 0}, "mean_difference": -0.857, "mean_absolute_difference_as_percent_of_the_mean_size": 22.0, "mean_absolute_difference_in_changes_between_members_as_percent_of_their_mean_size": 20.5}, "optB88-vdW against rev-vdW-DF2": {"on_each_member's_sign": {"agree": 3, "disagree": 0}, "on_each_pair's_order": {"agree": 3, "disagree": 0}, "mean_difference": -0.0167, "mean_absolute_difference_as_percent_of_the_mean_size": 0.8, "mean_absolute_difference_in_changes_between_members_as_percent_of_their_mean_size": 6.8}, "RPBE against rev-vdW-DF2": {"on_each_member's_sign": {"agree": 3, "disagree": 0}, "on_each_pair's_order": {"agree": 2, "disagree": 1}, "mean_difference": 2.8, "mean_absolute_difference_as_percent_of_the_mean_size": 71.8, "mean_absolute_difference_in_changes_between_members_as_percent_of_their_mean_size": 50.0}}}]}